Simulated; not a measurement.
{"formula": "CdS", "space_group": "F-43m", "property": "point defect", "of": {"defect": "interstitial Ti"}, "method": {"name": "DD-RSH-CAM supercell at one k-point, with the atoms relaxed from where r²SCAN left them after a search in PBEsol, and corrected for its size, with r²SCAN's changes of energy in a larger supercell of 128 atoms", "program": "Our DFT code for the hybrid's energies, with VASP 6.6.1 for the search and the defect's orbitals, our DFT code for the band gap and the permittivities, and pydefect 0.10.1 for the correction", "known_error": "Only four levels of V to Ni in semiconductors were checked, which were 0.5 eV from measured ones on average and up to 1.2; those tests had no larger supercell and no relaxation in the hybrid. This method failed a later check on impurities of many sorts, though it would have passed without the cases in Ge. It missed 6 of 24 measured levels, and we allowed at most a fifth. With each missed one put at a band edge, it was off by 19% of the gap on average, and a guess of mid-gap by 28%. That leaves out 82 more, which it hadn't settled or hadn't been run for. Of the 17 in hosts other than Ge it missed 3, and was off by 14%, against that guess's 25%. Those checks against measurement, and any on this hybrid's levels in the notes, took its energies from VASP, and weren't repeated with our DFT code's, which are used here."}, "notes": ["Where Ti has a partly filled d or f shell, its levels are less sure, since its starting structures and spins come from semilocal functionals, and a hybrid too can misplace such a shell.", "Each charge's spin was chosen at a k-point that splits degenerate levels, and in PBEsol unless another came close there, so a higher one may be the true one. Only its likeliest places were calculated, so a lower one may have been missed. Only the nearest neighbours are listed, so longer bonds may be left out.", "The remaining notes are on the crystal's structure and ground state.", "The gap in r²SCAN is typically 20 to 30% too narrow, by our tests."], "caution": "Some of these results are doubtful; see the notes after them.", "structure": {"cell": {"a": 5.878}, "sites": [["Cd", "4a", 0, 0, 0], ["S", "4c", 0.25, 0.25, 0.25]], "relaxed_in": "r²SCAN", "starting_structure": "a measured one from the Crystallography Open Database"}, "values": {"host_band_gap_eV": 2.68, "stable_charges": null, "transition_levels": [{"charges": "+4/+3", "above_valence_band_eV": 0.36, "below_conduction_band_eV": 2.32}, {"charges": "+3/+2", "above_valence_band_eV": 1.34, "below_conduction_band_eV": 1.34}, {"charges": "+2/+1", "above_valence_band_eV": null, "below_conduction_band_eV": null}, {"charges": "+1/0", "above_valence_band_eV": null, "below_conduction_band_eV": null}], "capture_of_a_carrier": {"charge_before": 3, "captures": "electron", "zero_phonon_line_eV": 1.34, "relaxation_energy_eV": 0.56, "mean_phonon_energy_meV": 36, "huang_rhys_factor": null, "classical_barrier_to_nonradiative_capture_eV": null, "emission_peak_if_radiative_eV": 0.78, "emission_width_at_300_K_eV": 0.43}}, "ground_state": {"method": "r²SCAN", "program": "our DFT code", "energy_above_hull_meV_per_atom": 0, "magnetic_order": "none"}, "notes_on_the_results": {"notes": ["Charges from +4 to 0 were calculated, in a supercell of 54 atoms whose images lie 12.5 Å apart. There, at one mean-value k-point, away from Γ, VASP relaxed 19 defect structures with PBEsol, and then, with r²SCAN, the best at each charge that the defect held. A relaxation stops, often at its first step in the second functional, once it is predicted to gain under 4 meV more in the first or 8 meV in the second, and that gain is counted. One that runs out of steps may have up to 50 meV left. The size correction (after Kumagai and Oba) uses a static permittivity of 9.1.", "VASP then relaxed the perfect cell and five of the defect's structures in DD-RSH-CAM, on the same lattice. The perfect cell's atoms hardly moved. The valence-band top is the perfect cell's highest level, moved by r²SCAN's step from its k-point to the true top, and the gap of 2.7 eV is DD-RSH-CAM's by our DFT code. DD-RSH-CAM's share of exact exchange falls from 100% at short range to 18% at long range, which is the inverse of the crystal's electronic permittivity, and is half way between at 0.4 Å. Our DFT code then relaxed each of VASP's DD-RSH-CAM supercells further, with its own PAW files, starting from VASP's spins, and sought no other spin. The hybrid's structures, energies and forces, the potentials for its size corrections and the perfect cell's moves, gain and levels are all our DFT code's. VASP's runs give only the shapes and heights of the defect's orbitals, which decide whether a state counts, and the atoms' shares of the spin.", "With r²SCAN, VASP also relaxed the states that are stable or nearly so in a larger supercell, of 128 atoms whose images lie 16.6 Å apart, and corrected them likewise. That changed their energies by −0.23 eV at +4, −0.09 eV at +3 and −0.05 eV at +2. DD-RSH-CAM wasn't run in that cell, and its energies at those charges are given the same changes. A still larger cell might move a level by up to as much again, either way.", "As the Fermi level rises through the gap, the defect's charge seems to go from +4 to +3, then +2, then +1, then 0. (+4/+3) lies 0.36 eV above the valence-band top and 2.32 eV below the conduction-band bottom. (+3/+2) lies 1.34 eV above the valence-band top and 1.34 eV below the conduction-band bottom. (+2/+1) isn't settled: at a charge of +1, a further electron may well be held like the one before it, but this method can't show by how much. (+1/0) isn't settled: at a charge of +1, a further electron may well be held like the one before it, but this method can't show by how much. It isn't known whether the defect can turn negative.", "Counting from the valence-band top, the study from r²SCAN's energies, in HSE06's gap of 2.1 eV, has (+4/+3) at 0.56 eV; (+3/+2) at 1.16 eV; (+2/+1) not settled; (+1/0) not settled. That puts (+4/+3) 1.55 eV and (+3/+2) 0.94 eV below HSE06's conduction-band bottom. Not all of that study's levels are settled. That study's figures are by VASP.", "At a charge of +4, it has 4 S at 2.27 Å. At a charge of +3, with one unpaired electron and 99% of the atoms' spin on one Ti, it has 4 S at 2.37 Å. At a charge of +2, with two unpaired electrons and 97% of the atoms' spin on one Ti, it has 4 S at 2.48 Å.", "In DD-RSH-CAM some of the charge is in a band at a charge of +1 and 0, so those are left out.", "At a charge of +3 the defect can capture an electron from the conduction-band bottom, which frees 1.34 eV. The atoms then move, and give 0.56 eV to phonons, so the emission peaks at 0.78 eV. Of that relaxation, 0.07 eV is the correction for the cell's size, mostly for the ions' polarisation beyond it. The motion and its forces are only those within the cell. By the forces that set off that motion, the phonons' mean energy is 36 meV. That makes the band 0.34 eV wide at half its height in the cold, and 0.43 eV at 300 K. The classical barrier to capture and the Huang–Rhys factor are too sensitive to the small forces that were left on the initial structure to be given. Any error in DD-RSH-CAM's gap passes into these energies. Stiff modes rule the phonons' mean energy, so a Huang–Rhys factor made from it would be a lower bound. This isn't the light of a transition within Ti's own d or f shells, which wasn't calculated. This hybrid's light wasn't checked against measurement.", "These further numbers aren't settled. States at a charge of +1 and 0 aren't counted, since some of the charge is in a band. If they are counted, then by DD-RSH-CAM's own states, at +4, +3, +2, +1 and 0, (+2/+1) lies 0.18 eV inside the conduction band, and (+1/0) lies 1.61 eV inside the conduction band. The energy of so spread an electron depends on the cell. At its one k-point, the perfect crystal's lowest empty level lies 1.00 eV above the conduction-band bottom, and the electron gains up to 0.29 eV by exchange with itself.", "Another form of this crystal is 3 meV per atom lower, so this one may be unstable to a distortion that this supercell can't hold.", "This defect has no settled list of stable charges in HSE06 or DD-RSH-CAM, so the functionals aren't compared on those, or on whether it has donor or acceptor levels. Of the levels that can be compared, (+4/+3) differs most: r²SCAN, HSE06 and DD-RSH-CAM put it 27%, 14% and 13% of the way up their gaps, and differ by 14% of the gap. Levels that aren't settled in r²SCAN, HSE06 or DD-RSH-CAM are left out of this comparison, and the functionals may differ more on those. These results aren't independent: each hybrid starts from r²SCAN's structures and spins and tries no other charge, and r²SCAN takes HSE06's band edges."]}, "run_times": {"this_property": ["Our DFT code, r²SCAN DFPT permittivity and Born charges with their ground state (2 atoms, 7×7×7 k-mesh, 9×9×9 k-mesh for the density and further k-points of its own for the field's response): 16 s on 4 vCPUs (AMD EPYC).", "Our DFT code, RPA@r²SCAN dielectric matrix at one q-point with its ground state (2 atoms, 2×2×2 k-mesh, 456 empty bands, 150 eV screening cutoff): 3 s on 4 vCPUs (AMD EPYC).", "Our DFT code, DD-RSH-CAM single point (2 atoms, 6×6×6 k-mesh): 5 s on 16 vCPUs (AMD EPYC).", "Our DFT code, r²SCAN single point (2 atoms, 6×6×6 k-mesh): 3 s on 4 vCPUs (AMD EPYC).", "Our DFT code, HSE06 single point (2 atoms, 6×6×6 k-mesh): 4 s on 16 vCPUs (AMD EPYC).", "Our DFT code, r²SCAN single point with band energies (2 atoms, 7×7×7 k-mesh, bands at 4 k-points): 4 s on 4 vCPUs (AMD EPYC).", "Our DFT code, r²SCAN DFPT Γ-point phonons, permittivity and Born charges with their ground state (2 atoms, 7×7×7 k-mesh, 9×9×9 k-mesh for the density and further k-points of its own for the field's response): 11 s on 4 vCPUs (AMD EPYC).", "pydefect, finite-size charge corrections, 31 runs: 1 to 4 s each on 4 vCPUs, summing to 87 s.", "Our DFT code, DD-RSH-CAM single point of a supercell, 2 runs (1 k-point): 3.9 min (54 atoms) and 26 min (55 atoms, spin-polarised) on 4 vCPUs (Intel Xeon).", "Our DFT code, DD-RSH-CAM further relaxation of a supercell's atoms, 6 runs (1 k-point): from 2.2 min (54 atoms, 1 step) to 95 min (55 atoms, spin-polarised, 3 steps) on 4 vCPUs (Intel Xeon), summing to 3.3 h.", "Its runs, timed or not, include those on the perfect crystal, and the semilocal search for the defect's structures."]}}